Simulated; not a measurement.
{"formula": "C12H8Br2CoN4", "space_group": "Pnnm", "property": "effective masses", "method": {"name": "r²SCAN+rVV10 without spin–orbit coupling or phonons, as the bare bands' conductivity masses, averaged over each edge's carriers at 300 K", "program": "The DFT code and BoltzTraP2 26.3.1"}, "notes": ["A carrier's mass is the harmonic mean over directions.", "The distance to the next band is the least at one k-point, among the states within 0.1 eV of the edge.", "A density-of-states mass is that of one band with both spins which would hold as many carriers.", "Spin–orbit coupling splits a degenerate valence top, and can make the holes' density-of-states mass lighter.", "The moments are held in their order, which a real crystal may have lost at 300 K. Another order, even of nearly the same energy, can halve or double a heavy mass.", "Values are capped at 50 mₑ. A heavier mass is only rough, and the interpolation's noise can make it far too light.", "Coordinates of k are in the reciprocal axes of the conventional cell.", "The remaining notes are on the crystal's structure and ground state.", "Without a U, the gap in r²SCAN+rVV10 of a compound with moments on an open d shell can be several times too narrow.", "r²SCAN+rVV10 can choose the wrong magnetic order, or give one to a crystal that really has none."], "caution": "Some of these results are doubtful; see the notes after them.", "values": {"electron_mass_mₑ": "over 50", "electron_masses_by_direction_mₑ": {"along c": 24, "along a": "over 50", "along b": "over 50"}, "electron_density_of_states_mass_mₑ": 15, "effective_density_of_conduction_states_at_300_K_per_cm3": 1.5e+21, "conduction_bottom_at": "zone-boundary point k = (0, 0.5, 0.5)", "distance_to_the_next_conduction_band_of_its_spin_eV": 0.0, "distance_to_the_conduction_bottom_of_the_other_spin_eV": 0.07, "hole_mass_mₑ": 3.7, "hole_masses_by_direction_mₑ": {"along a": 2.0, "along c": 3.4, "along b": "over 50"}, "hole_density_of_states_mass_mₑ": 2.5, "effective_density_of_valence_states_at_300_K_per_cm3": 1e+20, "valence_top_at": "zone-boundary point k = (0, 0.5, 0.5)", "distance_to_the_next_valence_band_of_its_spin_eV": 0.0, "distance_to_the_valence_top_of_the_other_spin_eV": 0.11}, "structure": {"cell": {"a": 7.183, "b": 26.596, "c": 3.701}, "sites": [["Co", "2a", 0, 0, 0], ["C", "4g", 0.0587, 0.1128, 0], ["C", "4g", 0.1478, 0.1589, 0], ["C", "4g", 0.3356, 0.0695, 0], ["C", "4g", 0.3421, 0.1592, 0], ["C", "4g", 0.4375, 0.1135, 0], ["C", "4g", 0.4445, 0.2051, 0], ["N", "4g", 0.1492, 0.0687, 0], ["N", "4g", 0.4663, 0.7587, 0], ["H", "4g", 0.0694, 0.1935, 0], ["H", "4g", 0.0916, 0.8894, 0], ["H", "4g", 0.4052, 0.0334, 0], ["H", "4g", 0.4122, 0.8882, 0], ["Br", "4g", 0.2784, 0.4665, 0]], "relaxed_in": "r²SCAN+rVV10", "starting_structure": "a measured one from the Crystallography Open Database"}, "ground_state": {"method": "r²SCAN+rVV10", "program": "dft", "energy_above_hull_meV_per_atom": 291, "magnetic_order": "ferromagnetic", "kind_of_order_is_decided_in_this_method": false}, "notes_on_the_results": {"notes": ["Electrons, whose edge lies at the zone-boundary point k = (0, 0.5, 0.5): 23.6 mₑ along c, 250 along a and 2000 along b, with a harmonic mean of 64. Their density-of-states mass, that of one band with both spins which would hold as many carriers as all their valleys do, is 15.2 mₑ. Two bands of one spin meet at the edge, to within 5 meV. The other spin's edge lies about 0.07 eV higher.", "Holes, whose edge lies at the zone-boundary point k = (0, 0.5, 0.5): 1.98 mₑ along a, 3.38 along c and 5500 along b, with a harmonic mean of 3.74. Their density-of-states mass, that of one band with both spins which would hold as many carriers as all their valleys do, is 2.53 mₑ. Two bands of one spin meet at the edge, to within 5 meV. The other spin's edge lies about 0.11 eV lower.", "HSE06 puts the conduction bottom at zone-boundary point k = (0.5, 0, 0.5), so the electrons' masses may differ from these.", "HSE06 puts the valence top at zone-boundary point k = (0.5, 0.5, 0), so the holes' masses may differ from these.", "The gap of these bands, 1.55 eV, is well under HSE06's, 2.64, but HSE06 can overstate the gaps of such compounds, so either may be the nearer.", "The remaining notes are on the crystal's structure and ground state.", "The magnetic order is undecided, since the lowest states are too close to rank with confidence."], "on_the_method": {"known_error": "We have no test on magnets or on bands as narrow as its electrons' and holes', whose masses depend strongly on the functional, and whose real carriers often hop as small polarons."}}, "run_times": {"this_property": ["r²SCAN+rVV10 single point with band energies, 6 runs (54 atoms, 100 k-points, spin-polarised): from 75 s (bands at 2 k-points) to 5.3 min (bands at 320 k-points) on 16 vCPUs (Intel Xeon), summing to 17 min.", "BoltzTraP2, band interpolation and Boltzmann transport (54 atoms, 18 bands, 220 irreducible k-points): 4 s on 4 vCPUs (Intel Xeon).", "Together these used 4.6 vCPU-hours."]}}